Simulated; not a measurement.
{"formula": "Hf2Ni3Zn", "space_group": "P4mm", "property": "Bader charges", "method": {"name": "r²SCAN, with Bader's analysis of the density", "program": "our DFT code", "known_error": "In our tests on over 100 crystals, our DFT code's and VASP's mean charges of an element differed by 0.01 e in the median, and by about 0.3 e at most, in perchlorates, where our DFT code's match a calculation with all the electrons."}, "notes": ["Sites are numbered by element in the order of the structure's list, and are given only where an element's atoms differ by 0.05 e or more.", "A Bader charge is not an oxidation state: in a salt it's usually smaller, and in an alloy it also counts how the atoms share the space.", "Our own script averages the atoms' charges, and gives any maximum of the density on a bond between two like atoms of a non-metal or metalloid to those atoms.", "Electrons between the atoms, as in an electride, count as an atom's unless the density has a maximum there.", "The values leave out spin–orbit coupling."], "values": {"mean_charges_e": {"Hf": 1.49, "Ni": -0.87, "Zn": -0.39}, "charges_of_unlike_sites_e": {"Hf1": 1.45, "Hf2": 1.53, "Ni1": -0.87, "Ni2": -0.8, "Ni3": -0.94}, "mean_basin_volumes_Å3": {"Hf": 13.4, "Ni": 15.1, "Zn": 14.9}}, "structure": {"cell": {"a": 3.26, "c": 8.183}, "sites": [["Hf", "1a", 0, 0, 0], ["Hf", "1b", 0.5, 0.5, 0.4688], ["Ni", "1a", 0, 0, 0.3155], ["Ni", "1a", 0, 0, 0.6542], ["Ni", "1b", 0.5, 0.5, 0.143], ["Zn", "1b", 0.5, 0.5, 0.8013]], "relaxed_in": "r²SCAN", "starting_structure": "a calculated one from the Open Quantum Materials Database"}, "ground_state": {"method": "r²SCAN", "program": "our DFT code", "energy_above_hull_meV_per_atom": 72, "magnetic_order": "none"}, "run_times": {"this_property": ["Our DFT code, r²SCAN single point with Bader charges (6 atoms, 968 k-points): 34 s on 4 vCPUs (AMD EPYC)."]}}